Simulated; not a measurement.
{"formula": "Bi2CoPtO8", "space_group": "Cmmm", "property": "magnetic moments under pressure", "method": {"name": "r²SCAN+U (U = 2.3 eV on Co), from cells of slightly less and more volume with the shape and atoms relaxed, at 0 K", "program": "dft", "known_error": "In our tests of r²SCAN on three strongly magnetic metals, the net moment's fall with pressure was within 12% of the measured one in two of them, but three times too small in YFe₂, and in 29 crystals whose d ln m/d ln V was 1 or more, another meta-GGA found no magnetic order in half, and typically differed by a factor of two in the rest."}, "notes": ["The remaining notes are on the crystal's structure and ground state.", "The ground state's two gaps alone don't show whether spin–orbit coupling has inverted the bands.", "r²SCAN+U can choose the wrong magnetic order, or give one to a crystal that really has none."], "caution": "Some of these results are doubtful; see the notes after them.", "values": {"log_moment_slope_with_log_volume": 0.22, "hydrostatic_bulk_modulus_GPa": 172}, "structure": {"cell": {"a": 6.598, "b": 6.66, "c": 6.672}, "sites": [["Bi", "4k", 0, 0, 0.247], ["Co", "2b", 0.5, 0, 0], ["Pt", "2c", 0.5, 0, 0.5], ["O", "4i", 0, 0.2026, 0], ["O", "4j", 0, 0.2022, 0.5], ["O", "8o", 0.3169, 0, 0.2579]], "relaxed_in": "r²SCAN+U (U = 2.3 eV on Co)", "starting_structure": "a calculated one from the Alexandria database"}, "ground_state": {"method": "r²SCAN+U", "program": "dft", "energy_above_hull_meV_per_atom": 84, "magnetic_order": "antiferromagnetic"}, "notes_on_the_results": {"notes": ["With 2% less and more volume (steps of 0.02 in ln V), and the shape and atoms relaxed, in the same magnetic order, the pressure changes by +3.61 and −3.28 GPa, which is a bulk modulus of 172 GPa. Each 1% of volume changes a by 0.40%, b by 0.39% and c by 0.21%.", "The integral of the spin density's size, which is 0.25 μB per atom, changes by −0.43% when squeezed and by +0.47% when stretched, so d ln m/d ln V is 0.22.", "Spin–orbit coupling may invert the bands, and these values, which leave it out, could then be far off.", "The remaining notes are on the crystal's structure and ground state.", "The crystal's relaxation began in space group P2/m with 12 atoms in the primitive cell, and ended within 0.03 Å of the higher symmetry of space group Cmmm.", "The crystal comes out as a metal with its U, which suits insulators: a U favours moments, and an order of charges or orbitals that would open a gap can be missed."]}, "run_times": {"this_property": ["r²SCAN+U relaxation in a fixed cell, 9 runs (24 atoms, 324 k-points, spin-polarised): from 83 s (3 steps) to 3.2 min (6 steps) on 16 vCPUs (Intel Xeon), summing to 18 min."]}}